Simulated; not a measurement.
{"formula": "ScVIr2Sb2", "space_group": "Pmn2_1", "property": "orbital make-up of the electronic states", "method": {"name": "r²SCAN, with Löwdin's projections of the states", "program": "our DFT code", "known_error": "In our tests on 61 crystals, our DFT code and VASP agreed within 0.05 eV on a centre and 1 point on a share nine times in ten, but another choice of orbitals often changes a share by 10 to 60% of itself, and typically moves a centre by 0.1 eV, or by 0.3 for an early metal's d and 0.7 for a metal's p."}, "notes": ["Our DFT code projects the states on free atoms' orbitals, made orthogonal by Löwdin's method, and our own script averages over energy, so counts and shares are approximate.", "A shell's centre is the mean energy of the middle 80% of its filled states, over all its element's atoms, and its marks are the means around their 10% and 90% points. Its count includes its share of the bonds, so a formally empty shell has one too.", "Energies are from the valence-band top, and states are counted down to −12 eV, or −17 for Sc 3d, V 3d, Sb 5s and Sb 5p. A shell may have gaps between its marks, so its centre is a mean and needn't be a level. Weight in a distant band can pull a mark far out, and the centre too.", "The shares of the highest filled and the lowest empty state are means over any states that are degenerate with them. Those within 0.3 eV can differ, since a flatter band nearby can outweigh that state.", "The rest of the states lies in shells that aren't named, such as most elements' outer s, or in no orbital, as between the atoms. Most metals' empty p shells aren't projected on, so their neighbours' counts and shares take in part of that weight.", "The d shell of Sc is wide enough to take in part of the neighbours' states, so its weight in the filled states can be too high.", "These states are calculated without spin–orbit coupling, which would split Ir 5d and Sb 5p."], "caution": "The crystal's structure or ground state is in some doubt; see the notes after the results.", "structure": {"cell": {"a": 4.385, "b": 8.698, "c": 6.157}, "sites": [["Sc", "2a", 0, 0.1258, 0], ["V", "2a", 0, 0.6212, 0.0227], ["Ir", "2a", 0, 0.3887, 0.2795], ["Ir", "2a", 0, 0.8547, 0.2392], ["Sb", "2a", 0, 0.1217, 0.4952], ["Sb", "2a", 0, 0.6285, 0.531]], "relaxed_in": "r²SCAN", "starting_structure": "a calculated one from the Open Quantum Materials Database"}, "values": {"filled_shells": {"Sc 3d": {"electrons_per_atom": 1.9, "centre_eV": -2.19, "lower_mark_eV": -6.3, "upper_mark_eV": -0.5}, "V 3d": {"electrons_per_atom": 3.8, "centre_eV": -2.03, "lower_mark_eV": -4.7, "upper_mark_eV": -0.6}, "Ir 5d": {"electrons_per_atom": 8.1, "centre_eV": -3.22, "lower_mark_eV": -5.0, "upper_mark_eV": -1.5}, "Sb 5s": {"electrons_per_atom": 1.6, "centre_eV": -10.34, "lower_mark_eV": -11.2, "upper_mark_eV": -5.9}, "Sb 5p": {"electrons_per_atom": 3.6, "centre_eV": -3.9, "lower_mark_eV": -6.0, "upper_mark_eV": -0.9}}, "shares_within_0.3_eV_of_the_valence_band_top_percent": {"Sc 3d": 36, "V 3d": 27, "Ir 5d": 15, "Sb 5p": 15, "Sb 5s": 1, "the rest": 7}, "shares_within_0.3_eV_of_the_conduction_band_bottom_percent": {"V 3d": 82, "Ir 5d": 8, "Sb 5p": 4, "Sc 3d": 3, "Sb 5s": 1, "the rest": 3}, "shares_of_the_highest_filled_state_percent": {"Sc 3d": 41, "V 3d": 28, "Ir 5d": 13, "Sb 5p": 11, "the rest": 7}, "shares_of_the_lowest_empty_state_percent": {"V 3d": 85, "Ir 5d": 6, "Sc 3d": 3, "Sb 5p": 3, "Sb 5s": 1, "the rest": 2}}, "ground_state": {"method": "r²SCAN", "program": "our DFT code", "energy_above_hull_meV_per_atom": 0, "magnetic_order": "none"}, "notes_on_the_results": {"notes": ["The remaining notes are on the crystal's structure and ground state.", "In r²SCAN, a gap as narrow as this crystal's is often half the real one, or less."]}, "run_times": {"this_property": ["Our DFT code, r²SCAN single point with density of states (12 atoms, 140 k-points, 819-point k-mesh for the density of states): 48 s on 16 vCPUs (AMD EPYC)."]}}